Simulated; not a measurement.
{"formula": "CaPd6In6", "space_group": "Immm", "property": "orbital make-up of the electronic states", "method": {"name": "r²SCAN, with Löwdin's projections of the states", "program": "our DFT code", "known_error": "In our tests on 61 crystals, our DFT code and VASP agreed within 0.05 eV on a centre and 1 point on a share nine times in ten, but another choice of orbitals often changes a share by 10 to 60% of itself, and typically moves a centre by 0.1 eV, or by 0.3 for an early metal's d and 0.7 for a metal's p."}, "notes": ["Our DFT code projects the states on free atoms' orbitals, made orthogonal by Löwdin's method, and our own script averages over energy, so counts and shares are approximate.", "A shell's centre is the mean energy of the middle 80% of its filled states, over all its element's atoms, and its marks are the means around their 10% and 90% points. Its count includes its share of the bonds, so a formally empty shell has one too.", "Energies are from the Fermi level, and states are counted down to −12 eV, or −17 for In 5s and In 5p. A shell may have gaps between its marks, so its centre is a mean and needn't be a level. Weight in a distant band can pull a mark far out, and the centre too.", "Densities of states are of both spins, and are converged to about 5%, except beside narrow peaks and in dips. Those at the Fermi level are averaged over about 0.1 eV, so beside a steep edge they take in its tail.", "The rest of the states lies in shells that aren't named, such as most elements' outer s, or in no orbital, as between the atoms. Most metals' empty p shells aren't projected on, so their neighbours' counts and shares take in part of that weight.", "The empty d shell of Ca is projected on for the shares, and not for the counts.", "The d shell of Ca is wide enough to take in part of the neighbours' states, so its weight at the Fermi level can be too high.", "These states are calculated without spin–orbit coupling, which would split In 5p."], "values": {"filled_shells": {"Pd 4d": {"electrons_per_atom": 9.3, "centre_eV": -3.09, "lower_mark_eV": -4.7, "upper_mark_eV": -1.7}, "In 5s": {"electrons_per_atom": 1.2, "centre_eV": -5.62, "lower_mark_eV": -8.4, "upper_mark_eV": -1.4}, "In 5p": {"electrons_per_atom": 2.1, "centre_eV": -3.22, "lower_mark_eV": -7.0, "upper_mark_eV": -0.4}}, "states_at_the_fermi_level_per_eV_per_atom": 0.59, "mean_states_per_eV_per_atom_in_ranges_from_the_fermi_level": {"−1.5 to 0 eV": 0.44, "−0.3 to 0 eV": 0.49, "0 to 0.3 eV": 0.5, "0 to 1.5 eV": 0.38}, "shares_at_the_fermi_level_percent": {"In 5p": 48, "Pd 4d": 35, "In 5s": 6, "Ca 3d": 6, "the rest": 5}, "states_at_the_fermi_level_per_eV_per_atom_of_its_element": {"Ca 3d": 0.43, "Pd 4d": 0.45, "In 5s": 0.073, "In 5p": 0.61}}, "structure": {"cell": {"a": 5.63, "b": 9.072, "c": 9.733}, "sites": [["Ca", "2a", 0, 0, 0], ["Pd", "4h", 0, 0.2596, 0.5], ["Pd", "8k", 0.25, 0.25, 0.25], ["In", "4g", 0, 0.3375, 0], ["In", "4i", 0, 0, 0.3407], ["In", "4j", 0.5, 0, 0.1767]], "relaxed_in": "r²SCAN", "starting_structure": "a calculated one from the Alexandria database"}, "ground_state": {"method": "r²SCAN", "program": "our DFT code", "energy_above_hull_meV_per_atom": 40, "magnetic_order": "none"}, "notes_on_the_results": {"notes": ["Within 1.5 eV of the Fermi level the density of states, per eV and atom and averaged over about 0.1 eV, is highest (0.59) at the Fermi level. Within 1.5 eV of the Fermi level it is lowest (0.27) at +0.70 eV."]}, "run_times": {"this_property": ["Our DFT code, r²SCAN single point with density of states, 2 runs (13 atoms, 7×7×7 k-mesh, 14×14×14 k-mesh for the density of states): 67 to 74 s each on 16 vCPUs (AMD EPYC).", "Of these, the runs added for the analysis of the shells (methods run: r²SCAN) used 18 vCPU-minutes.", "Of these, the runs added for the analysis of the Fermi level (methods run: r²SCAN) used 20 vCPU-minutes.", "A calculation may also rest on runs that weren't added for it."]}}